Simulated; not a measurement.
{"formula": "Y3GeTe2", "space_group": "Immm", "property": "optical response and colour of a metal", "method": {"name": "r²SCAN+rVV10", "program": "dft", "known_error": "In our tests on 21 metals, its reflectance near 633 nm missed the measured one by 4 percentage points in the median, but by 19 to 28 in copper, TiN and AuAl₂, and in an earlier test by 38 in VN."}, "notes": ["The spectrum is that of independent particles, without local fields or spin–orbit coupling. The free electrons' damping isn't calculated, but taken as 0.1 eV. The transitions between bands are smeared by 0.1 eV, and their lifetimes, which would smooth peaks and dips, are left out.", "A reflectance is a flat surface's at normal incidence, and the colour is that of its mirror reflection in daylight. They and ε are means over polarisations. The film is free-standing and has that mean ε, and the sunlight is AM1.5G. The sphere is far smaller than the wavelength, and a value for a range is a mean over photon energy.", "The lowest plasmon is taken as the first energy at which ε₁ rises through zero with an ε₂ under 2, or under 5 if that zero is sharp. The strongest peak of energy loss can lie far higher."], "structure": {"cell": {"a": 4.26, "b": 6.032, "c": 13.017}, "sites": [["Y", "2a", 0, 0, 0], ["Y", "4i", 0, 0, 0.3536], ["Ge", "2d", 0.5, 0, 0.5], ["Te", "4j", 0.5, 0, 0.1731]], "relaxed_in": "r²SCAN+rVV10", "starting_structure": "a calculated one, made by putting other elements into a structure from the Materials Project or the Crystallography Open Database and relaxing it with the learned potential PET-OMat"}, "values": {"unscreened_plasma_energy_of_free_electrons_eV": 3.74, "least_unscreened_plasma_energy_over_polarisations_eV": 3.48, "polarisation_of_plasmon_and_onset": "along b", "lowest_plasmon_eV": 1.09, "interband_onset_eV": null, "width_of_clear_window_above_plasmon_eV": 0.06, "reflectance_percent": {"450 nm": 32, "550 nm": 35, "633 nm": 34, "650 nm": 34}, "permittivity_at_633_nm": {"ε1": 8.3, "ε2": 9.0}, "interband_ε2": {"0.5 eV": 2.2, "0.75 eV": 0.67, "1 eV": 0.44, "1.25 eV": 2.2, "1.5 eV": 4.8, "2 eV": 9.0, "3 eV": 7.8, "5 eV": 8.5}, "colour_CIELAB": {"L*": 65, "a*": -1, "b*": 3, "C*": 3}, "sunlight_absorbed_by_an_opaque_piece_percent": 62, "daylight_through_a_10_nm_film_percent": 41, "width_of_hyperbolic_range_eV": 0.0, "absorption_of_a_small_sphere_in_water_um2_per_um3": {"400 to 700 nm": 13, "700 to 1350 nm": 9.5}, "mean_interband_ε2_from_800_to_2500_nm": 1.8}, "ground_state": {"method": "r²SCAN+rVV10", "program": "dft", "energy_above_hull_meV_per_atom": 15, "magnetic_order": "none"}, "notes_on_the_results": {"notes": ["The free electrons' plasma energy is 3.74 eV (3.7 along a, 4.0 along b and 3.5 along c). The plasmon is given for light polarised along b, where the crystal conducts best. With the transitions between bands, the lowest plasmon lies at 1.09 eV, where that polarisation's ε₁ rises through zero and ε₂, with the free electrons' part, is 1.8. By axis, the lowest plasmons are: 1.04 eV along a, 1.09 eV along b and 1.00 eV along c.", "Up to 8 eV, the mean ε₂ of the transitions between bands has local peaks of 9.5 at 2.2 eV and 9.5 at 4.7 eV. For light polarised along b, the ε₂ of the transitions between bands is already over 1 at 0.3 eV, the lowest energy that is looked at, so no onset is given. But it falls under 1 higher up. Counting only energies below 5 eV, it stays there longest from 0.59 eV, and that stretch ends at 1.15 eV. It stays under 1 from the plasmon up to 1.15 eV, which is a clear window of 0.06 eV, less than the transitions are smeared by.", "At 633 nm, depending on the polarisation, it reflects 32% along a, 31% along b and 40% along c, a contrast of 9 points.", "Between 0.5 and 5 eV, a small sphere of it in water absorbs with its most prominent peak at 0.95 eV, where its cross-section for each volume is 35 μm² per μm³ and ε is −3.6 + 1.9i for the polarisation that absorbs most. By 5 eV that cross-section has risen further, to 43. The sphere's plasmon needs ε₁ near −3.5 and a small ε₂.", "From 6.02 eV to 6.14 eV, ε₁ is negative for one polarisation and positive for another, and that is the widest of several such stretches. But to count as hyperbolic it has to be larger in size than ε₂ in both, and no such range is 0.05 eV wide. Within that stretch it comes nearest at 6.06 eV, where ε is −0.42 + 9.5i along a, 0.05 + 8.2i along b and 0.38 + 8.9i along c.", "The remaining notes are on the crystal's structure and ground state.", "The crystal lies 15 meV per atom above another structure of this formula, one built by analogy with a form of Ce₃GeTe₂, in space group C2/m."]}, "run_times": {"this_property": ["r²SCAN+rVV10 single point with independent-particle optics (6 atoms, 432 k-points, 103 bands, k·p interpolation between the k-points): 93 s on 4 vCPUs (AMD EPYC)."]}}